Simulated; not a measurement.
{"formula": "Ba8Zn2Ga", "space_group": "C2/m", "property": "relaxed structure and formation energy", "method": {"name": "r²SCAN", "program": "dft", "known_error": "On alloys and other crystals with few anions or none in our tests, it missed measured formation enthalpies by 0.05 eV per atom and volumes by 1.5% on average. Its competing phases and elements may have used any of our builds. Put on one zero, their energies agreed within 0.13 meV per atom in nine of ten, but about one magnetic run in fifty ended in another state."}, "notes": ["A learned potential took the relaxation's first steps, and DFT finished it. No distortion of lower symmetry was looked for, except any that an order of spins or orbitals brings, so the crystal may be unstable against one.", "The hull is built from a list of measured and predicted phases of these elements, in the same method. Most of those were relaxed by a learned potential and then loosely by DFT, which in a few left the potential's cell as it was.", "The states at the Fermi level are averaged over about 0.1 eV.", "A label such as Ba1 counts that element's sites, in the structure's order.", "The formation energy is relative to bcc Ba, hcp Zn and α-Ga.", "Our list of phases has no other structure of this formula, so none was compared.", "r²SCAN can give a metal moments that are too large, or that the real one lacks, and can choose the wrong order."], "values": {"formation_energy_eV_per_atom": -0.126, "energy_above_hull_meV_per_atom": 46, "cohesive_energy_eV_per_atom": 2.13, "band_gap_eV": 0.0, "states_at_fermi_level_per_eV_per_atom": 0.94, "unenhanced_sommerfeld_coefficient_mJ_per_K2_per_mol_of_atoms": 2.21, "density_g_per_cm3": 4.39, "volume_Å3_per_atom": 44.68, "magnetic_order": "ferromagnetic", "kind_of_order_is_decided_in_this_method": true, "net_moment_μB_per_formula_unit": 0.26, "dimensions_of_bonding": 3, "is_polar": false, "nearest_neighbours_Å": {"Ba–Zn": 3.3, "Ba–Ga": 3.53}, "neighbours": {"Ba1": "1 Ga at 3.53 Å, 2 Zn at 4.05 Å and 10 Ba at 4.06 to 4.62 Å", "Ba2": "3 Zn (1 at 3.41 and 2 at 3.68 Å), 1 Ga at 3.57 Å and 9 Ba at 3.98 to 4.55 Å", "Ba3": "3 Zn (1 at 3.30 and 2 at 3.74 Å) and 8 Ba at 4.02 to 4.21 Å", "Ba4": "1 Zn at 3.50 Å, 2 Ga at 3.54 Å and 5 Ba (1 at 3.86, 2 at 3.98 and 2 at 4.14 Å)", "Zn": "9 Ba at 3.30 to 4.05 Å", "Ga": "8 Ba (2 at 3.53, 4 at 3.54 and 2 at 3.57 Å) [cube]"}, "lowest_mixture_of_other_formulas": [{"formula": "Ba2Zn", "space_group": "I4/mmm", "share_of_atoms": 0.545, "formation_energy_eV_per_atom": -0.149, "structure_is_from": "the Materials Project"}, {"formula": "Ba", "share_of_atoms": 0.26}, {"formula": "Ba8Ga7", "space_group": "P2_13", "share_of_atoms": 0.195, "formation_energy_eV_per_atom": -0.468, "structure_is_from": "the Materials Project"}], "energy_above_that_mixture_meV_per_atom": 46}, "structure": {"cell": {"a": 21.022, "b": 5.938, "c": 8.155, "beta": 105.05}, "sites": [["Ba", "4i", 0.0904, 0, 0.4298], ["Ba", "4i", 0.1654, 0, 0.9625], ["Ba", "4i", 0.2935, 0, 0.6721], ["Ba", "4i", 0.4622, 0, 0.1917], ["Zn", "4i", 0.3079, 0, 0.2789], ["Ga", "2a", 0, 0, 0]], "relaxed_in": "r²SCAN", "before_relaxation": {"source": "a calculated one from the Alexandria database", "space_group": "C2/m", "cell": {"a": 20.997, "b": 5.965, "c": 8.247, "beta": 107.16}, "sites": [["Ba", "4i", 0.0915, 0, 0.4364], ["Ba", "4i", 0.1674, 0, 0.968], ["Ba", "4i", 0.2955, 0, 0.6768], ["Ba", "4i", 0.4646, 0, 0.195], ["Zn", "4i", 0.3131, 0, 0.2865], ["Ga", "2a", 0, 0, 0]]}}, "run_times": {"relaxation_and_ground_state": ["The learned potential PET-MAD, first guess at the structure, which DFT may not use (11 atoms): 11 s on 4 vCPUs (Intel Xeon).", "r²SCAN single point, 2 runs (11 atoms): 19 s (72 k-points, light settings) and 35 s (24 k-points, spin-polarised) on 4 vCPUs (AMD EPYC).", "r²SCAN single point, 9 runs (spin-polarised, light settings): from 20 s (11 atoms, 80 k-points) to 4.2 min (44 atoms, 36 k-points) on 16 vCPUs (AMD EPYC), summing to 9.5 min.", "r²SCAN relaxation, 8 runs (spin-polarised): from 59 s (11 atoms, 200 k-points, 2 steps) to 14 min (44 atoms, 36 k-points, 7 steps) on 16 vCPUs (AMD EPYC), summing to 34 min.", "r²SCAN single point with band energies (11 atoms, 240 k-points, bands at 156 k-points, spin-polarised): 85 s on 16 vCPUs (AMD EPYC).", "Together these used 12 vCPU-hours."]}}